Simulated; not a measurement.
{"series": "The ions of HfF4L (L neutral), in the gas", "what_changes": "the ligand L", "about": "These values are gathered from the members' own records, and the series may have further members that aren't given here. A pair of members is compared in the methods that have both. The methods disagree on it if two put it in opposite orders, each by more than any stated margin, and it's otherwise too close to tell if one is within that margin. Signs are counted likewise. A percentage is null where the mean size is within the margin. Agreement between methods doesn't show that they're right.", "quantities": [{"quantity": "the vertical ionisation energy, in eV", "methods_and_checks": ["Single points in PySCF, in a triple-zeta basis with diffuse functions (quadruple zeta for CCSD(T)), on ωB97X-D3(BJ) structures, with a shared spin–orbit shift and, unless the value is vertical, zero-point energy. A member may never have been made. The check that follows covers only the members that are marked as within it. On 24 measured vertical ionisation energies of transition metals' compounds (d⁰ and d¹⁰ halides and oxides, metallocenes and two carbonyls), ωB97M-V is off by a mean of 0.22 eV (2.3%), which passes the limit of 5% that was set beforehand, as do its trends."], "members": [{"member": "HfF4(C2H4) (L = C2H4, ethylene)", "ωB97M-V": 11.71, "PBE0-D3(BJ)": 11.56, "r²SCAN-D4": 11.32, "B2GP-PLYP-D3(BJ)": 11.76, "CCSD(T)": 11.96}, {"member": "HfF4(CO) (L = CO, carbonyl)", "ωB97M-V": 14.15, "PBE0-D3(BJ)": 13.62, "r²SCAN-D4": 13.03, "B2GP-PLYP-D3(BJ)": 14.1, "CCSD(T)": 14.49}, {"member": "HfF4(PH3) (L = PH3, phosphine)", "ωB97M-V": 11.7, "PBE0-D3(BJ)": 11.45, "r²SCAN-D4": 11.17, "B2GP-PLYP-D3(BJ)": 11.66, "CCSD(T)": 11.81}, {"member": "HfF4(PMe3) (L = PMe3, trimethylphosphine)", "ωB97M-V": 9.96, "PBE0-D3(BJ)": 9.73, "r²SCAN-D4": 9.5, "B2GP-PLYP-D3(BJ)": 9.9}, {"member": "HfF4(AsH3) (L = AsH3, arsine)", "ωB97M-V": 11.46, "PBE0-D3(BJ)": 11.3, "r²SCAN-D4": 11.07, "B2GP-PLYP-D3(BJ)": 11.47, "CCSD(T)": 11.56}, {"member": "HfF4(NH3) (L = NH3, ammine)", "ωB97M-V": 12.99, "PBE0-D3(BJ)": 12.55, "r²SCAN-D4": 12.03, "B2GP-PLYP-D3(BJ)": 13.13, "CCSD(T)": 13.27}, {"member": "HfF4(NHMe2) (L = NHMe2, dimethylamine)", "ωB97M-V": 11.35, "PBE0-D3(BJ)": 11.07, "r²SCAN-D4": 10.75, "B2GP-PLYP-D3(BJ)": 11.38}, {"member": "HfF4(NMe3) (L = NMe3, trimethylamine)", "ωB97M-V": 10.83, "PBE0-D3(BJ)": 10.59, "r²SCAN-D4": 10.32, "B2GP-PLYP-D3(BJ)": 10.85}, {"member": "HfF4(py) (L = py, pyridine)", "ωB97M-V": 10.63, "PBE0-D3(BJ)": 10.61, "r²SCAN-D4": 10.49, "B2GP-PLYP-D3(BJ)": 10.73}, {"member": "HfF4(NCMe) (L = NCMe, acetonitrile)", "note": "ωB97M-V is 0.42 eV from CCSD(T) for this value, so the main value is unsure. In B2GP-PLYP-D3(BJ), HfF4(NCMe)⁺ at the neutral's structure slid away from the electronic state that it started in.", "ωB97M-V": 13.33, "PBE0-D3(BJ)": 12.63, "r²SCAN-D4": 11.98, "B2GP-PLYP-D3(BJ)": 13.79, "CCSD(T)": 13.75}, {"member": "HfF4(OH2) (L = OH2, aqua)", "note": "ωB97M-V is 0.45 eV from CCSD(T) for this value, so the main value is unsure.", "ωB97M-V": 13.83, "PBE0-D3(BJ)": 13.21, "r²SCAN-D4": 12.56, "B2GP-PLYP-D3(BJ)": 14.24, "CCSD(T)": 14.27}, {"member": "HfF4(OMe2) (L = OMe2, dimethyl ether)", "ωB97M-V": 11.75, "PBE0-D3(BJ)": 11.53, "r²SCAN-D4": 11.19, "B2GP-PLYP-D3(BJ)": 11.88}, {"member": "HfF4(thf) (L = thf, tetrahydrofuran)", "ωB97M-V": 11.19, "PBE0-D3(BJ)": 10.96, "r²SCAN-D4": 10.66, "B2GP-PLYP-D3(BJ)": 11.33}, {"member": "HfF4(SMe2) (L = SMe2, dimethyl sulfide)", "ωB97M-V": 10.32, "PBE0-D3(BJ)": 10.15, "r²SCAN-D4": 9.95, "B2GP-PLYP-D3(BJ)": 10.3}], "agreement": {"margin": 0.05, "all methods": {"on_each_member's_sign": {"agree": 14, "disagree": 0}, "on_each_pair's_order": {"agree": 84, "disagree": 3, "too_close_to_tell": 4}}, "PBE0-D3(BJ) against ωB97M-V": {"on_each_member's_sign": {"agree": 14, "disagree": 0}, "on_each_pair's_order": {"agree": 87, "disagree": 0, "too_close_to_tell": 4}, "mean_difference": -0.303, "mean_absolute_difference_as_percent_of_the_mean_size": 2.6, "mean_absolute_difference_in_changes_between_members_as_percent_of_their_mean_size": 14.3}, "r²SCAN-D4 against ωB97M-V": {"on_each_member's_sign": {"agree": 14, "disagree": 0}, "on_each_pair's_order": {"agree": 86, "disagree": 1, "too_close_to_tell": 4}, "mean_difference": -0.656, "mean_absolute_difference_as_percent_of_the_mean_size": 5.6, "mean_absolute_difference_in_changes_between_members_as_percent_of_their_mean_size": 27.1}, "B2GP-PLYP-D3(BJ) against ωB97M-V": {"on_each_member's_sign": {"agree": 14, "disagree": 0}, "on_each_pair's_order": {"agree": 86, "disagree": 1, "too_close_to_tell": 4}, "mean_difference": 0.0943, "mean_absolute_difference_as_percent_of_the_mean_size": 1.0, "mean_absolute_difference_in_changes_between_members_as_percent_of_their_mean_size": 11.3}, "CCSD(T) against ωB97M-V": {"on_each_member's_sign": {"agree": 7, "disagree": 0}, "on_each_pair's_order": {"agree": 20, "disagree": 0, "too_close_to_tell": 1}, "mean_difference": 0.277, "mean_absolute_difference_as_percent_of_the_mean_size": 2.2, "mean_absolute_difference_in_changes_between_members_as_percent_of_their_mean_size": 12.4}}}, {"quantity": "the adiabatic ionisation energy, in eV", "methods_and_checks": ["Single points in PySCF, in a triple-zeta basis with diffuse functions (quadruple zeta for CCSD(T)), on ωB97X-D3(BJ) structures, with a shared spin–orbit shift and, unless the value is vertical, zero-point energy. A member may never have been made. Each ion has the lowest form that any start reached. Other isomers weren't searched for, and may lie lower. The check that follows covers only the members that are marked as within it. On 23 measured adiabatic ionisation energies of transition metals' compounds (small oxides, carbonyls, Cp compounds and three monofluorides), ωB97M-V is off by a mean of 0.22 eV (2.9%), which passes the limit of 5% that was set beforehand, as do its trends."], "members": [{"member": "HfF4(C2H4) (L = C2H4, ethylene)", "note": "HfF4(C2H4)⁺ has 2 stretched or broken Hf–C bonds (4.10, 4.56 Å). Without the long bonds, its pieces are HfF4 (Hirshfeld charge +0.23) and C2H4 (Hirshfeld charge +0.78). So this value isn't comparable with an intact ion's.", "ωB97M-V": 10.19, "PBE0-D3(BJ)": 10.1, "r²SCAN-D4": 10.05, "B2GP-PLYP-D3(BJ)": 10.24, "CCSD(T)": 10.38}, {"member": "HfF4(CO) (L = CO, carbonyl)", "note": "HfF4(CO)⁺ has 1 stretched or broken Hf–C bond (3.62 Å). Without the long bond, its pieces are HfF4 (Hirshfeld charge +0.58) and CO (Hirshfeld charge +0.42). They share the spin, and are closest at F and C (1.60 Å). DFT tends to favour such a sharing of the charge falsely. So this value isn't comparable with an intact ion's.", "ωB97M-V": 12.44, "PBE0-D3(BJ)": 12.11, "r²SCAN-D4": 12.02, "B2GP-PLYP-D3(BJ)": 12.41, "CCSD(T)": 12.49}, {"member": "HfF4(PH3) (L = PH3, phosphine)", "note": "HfF4(PH3)⁺ has 1 stretched or broken Hf–P bond (4.30 Å). Without the long bond, its pieces are HfF4 (Hirshfeld charge +0.20) and PH3 (Hirshfeld charge +0.80). So this value isn't comparable with an intact ion's.", "ωB97M-V": 9.79, "PBE0-D3(BJ)": 9.67, "r²SCAN-D4": 9.62, "B2GP-PLYP-D3(BJ)": 9.76, "CCSD(T)": 9.81}, {"member": "HfF4(PMe3) (L = PMe3, trimethylphosphine)", "ωB97M-V": 8.52, "PBE0-D3(BJ)": 8.35, "r²SCAN-D4": 8.23, "B2GP-PLYP-D3(BJ)": 8.5}, {"member": "HfF4(AsH3) (L = AsH3, arsine)", "note": "HfF4(AsH3)⁺ has 1 stretched or broken Hf–As bond (4.43 Å). Without the long bond, its pieces are HfF4 (Hirshfeld charge +0.17) and AsH3 (Hirshfeld charge +0.83). So this value isn't comparable with an intact ion's.", "ωB97M-V": 9.61, "PBE0-D3(BJ)": 9.57, "r²SCAN-D4": 9.58, "B2GP-PLYP-D3(BJ)": 9.66, "CCSD(T)": 9.61}, {"member": "HfF4(NH3) (L = NH3, ammine)", "note": "HfF4(NH3)⁺ has 1 stretched or broken Hf–N bond (4.58 Å). Without the long bond, its pieces are HfF4 (Hirshfeld charge +0.19) and NH3 (Hirshfeld charge +0.81). So this value isn't comparable with an intact ion's.", "ωB97M-V": 10.54, "PBE0-D3(BJ)": 10.36, "r²SCAN-D4": 10.32, "B2GP-PLYP-D3(BJ)": 10.49, "CCSD(T)": 10.53}, {"member": "HfF4(NHMe2) (L = NHMe2, dimethylamine)", "note": "HfF4(NHMe2)⁺ has 1 stretched or broken Hf–N bond (4.70 Å). Without the long bond, its pieces are HfF4 (Hirshfeld charge +0.13) and C2H7N (Hirshfeld charge +0.87). So this value isn't comparable with an intact ion's.", "ωB97M-V": 9.02, "PBE0-D3(BJ)": 8.77, "r²SCAN-D4": 8.74, "B2GP-PLYP-D3(BJ)": 9.05}, {"member": "HfF4(NMe3) (L = NMe3, trimethylamine)", "note": "HfF4(NMe3)⁺ has 1 stretched or broken Hf–N bond (4.29 Å). Without the long bond, its pieces are HfF4 (Hirshfeld charge +0.07) and C3H9N (Hirshfeld charge +0.93). So this value isn't comparable with an intact ion's.", "ωB97M-V": 8.76, "PBE0-D3(BJ)": 8.49, "r²SCAN-D4": 8.46, "B2GP-PLYP-D3(BJ)": 8.81}, {"member": "HfF4(py) (L = py, pyridine)", "note": "HfF4(py)⁺ has 1 stretched or broken Hf–N bond (3.76 Å). Without the long bond, its pieces are HfF4 (Hirshfeld charge +0.07) and C5H5N (Hirshfeld charge +0.93). So this value isn't comparable with an intact ion's.", "ωB97M-V": 10.03, "PBE0-D3(BJ)": 9.79, "r²SCAN-D4": 9.69, "B2GP-PLYP-D3(BJ)": 10.09}, {"member": "HfF4(NCMe) (L = NCMe, acetonitrile)", "note": "HfF4(NCMe)⁺ has 1 stretched or broken Hf–F bond (4.26 Å) and 1 new F–C contact at a bonding distance (1.30 Å). So this value isn't comparable with an intact ion's.", "ωB97M-V": 11.14, "PBE0-D3(BJ)": 10.78, "r²SCAN-D4": 10.8, "B2GP-PLYP-D3(BJ)": 11.33, "CCSD(T)": 11.39}, {"member": "HfF4(OH2) (L = OH2, aqua)", "note": "HfF4(OH2)⁺ has 1 stretched or broken Hf–O bond (4.39 Å). Without the long bond, its pieces are HfF4 (Hirshfeld charge +0.39) and OH2 (Hirshfeld charge +0.61). DFT tends to favour such a sharing of the charge falsely. So this value isn't comparable with an intact ion's.", "ωB97M-V": 11.95, "PBE0-D3(BJ)": 11.74, "r²SCAN-D4": 11.76, "B2GP-PLYP-D3(BJ)": 11.96, "CCSD(T)": 12.02}, {"member": "HfF4(OMe2) (L = OMe2, dimethyl ether)", "note": "HfF4(OMe2)⁺ has 1 stretched or broken Hf–O bond (4.33 Å). Without the long bond, its pieces are HfF4 (Hirshfeld charge +0.10) and C2H6O (Hirshfeld charge +0.90). So this value isn't comparable with an intact ion's.", "ωB97M-V": 10.4, "PBE0-D3(BJ)": 10.12, "r²SCAN-D4": 10.08, "B2GP-PLYP-D3(BJ)": 10.53}, {"member": "HfF4(thf) (L = thf, tetrahydrofuran)", "note": "HfF4(thf)⁺ has 1 stretched or broken Hf–O bond (4.26 Å). Without the long bond, its pieces are HfF4 (Hirshfeld charge +0.08) and C4H8O (Hirshfeld charge +0.92). So this value isn't comparable with an intact ion's.", "ωB97M-V": 10.03, "PBE0-D3(BJ)": 9.75, "r²SCAN-D4": 9.68, "B2GP-PLYP-D3(BJ)": 10.18}, {"member": "HfF4(SMe2) (L = SMe2, dimethyl sulfide)", "note": "HfF4(SMe2)⁺ has 1 stretched or broken Hf–S bond (4.64 Å). Without the long bond, its pieces are HfF4 (Hirshfeld charge +0.08) and C2H6S (Hirshfeld charge +0.92). So this value isn't comparable with an intact ion's.", "ωB97M-V": 9.07, "PBE0-D3(BJ)": 8.92, "r²SCAN-D4": 8.89, "B2GP-PLYP-D3(BJ)": 9.1}], "agreement": {"margin": 0.05, "all methods": {"on_each_member's_sign": {"agree": 14, "disagree": 0}, "on_each_pair's_order": {"agree": 86, "disagree": 0, "too_close_to_tell": 5}}, "PBE0-D3(BJ) against ωB97M-V": {"on_each_member's_sign": {"agree": 14, "disagree": 0}, "on_each_pair's_order": {"agree": 88, "disagree": 0, "too_close_to_tell": 3}, "mean_difference": -0.212, "mean_absolute_difference_as_percent_of_the_mean_size": 2.1, "mean_absolute_difference_in_changes_between_members_as_percent_of_their_mean_size": 8.2}, "r²SCAN-D4 against ωB97M-V": {"on_each_member's_sign": {"agree": 14, "disagree": 0}, "on_each_pair's_order": {"agree": 87, "disagree": 0, "too_close_to_tell": 4}, "mean_difference": -0.255, "mean_absolute_difference_as_percent_of_the_mean_size": 2.5, "mean_absolute_difference_in_changes_between_members_as_percent_of_their_mean_size": 9.1}, "B2GP-PLYP-D3(BJ) against ωB97M-V": {"on_each_member's_sign": {"agree": 14, "disagree": 0}, "on_each_pair's_order": {"agree": 88, "disagree": 0, "too_close_to_tell": 3}, "mean_difference": 0.0443, "mean_absolute_difference_as_percent_of_the_mean_size": 0.6, "mean_absolute_difference_in_changes_between_members_as_percent_of_their_mean_size": 6.1}, "CCSD(T) against ωB97M-V": {"on_each_member's_sign": {"agree": 7, "disagree": 0}, "on_each_pair's_order": {"agree": 21, "disagree": 0}, "mean_difference": 0.0814, "mean_absolute_difference_as_percent_of_the_mean_size": 0.8, "mean_absolute_difference_in_changes_between_members_as_percent_of_their_mean_size": 8.8}}}, {"quantity": "the adiabatic electron affinity, in eV", "methods_and_checks": ["Single points in PySCF, in a triple-zeta basis with diffuse functions (quadruple zeta for CCSD(T)), on ωB97X-D3(BJ) structures, with a shared spin–orbit shift and, unless the value is vertical, zero-point energy. A member may never have been made. Each ion has the lowest form that any start reached. Other isomers weren't searched for, and may lie lower. The check that follows covers only the members that are marked as within it. On 36 measured adiabatic electron affinities of transition metals' compounds (mostly oxides and carbonyls, with only two halides), ωB97M-V is off by a mean of 0.20 eV (9.8%), which passes the limit of 12% that was set beforehand, as do its trends."], "members": [{"member": "HfF4(C2H4) (L = C2H4, ethylene)", "ωB97M-V": 1.17, "PBE0-D3(BJ)": 1.25, "r²SCAN-D4": 1.28, "B2GP-PLYP-D3(BJ)": 1.16, "CCSD(T)": 1.16}, {"member": "HfF4(CO) (L = CO, carbonyl)", "ωB97M-V": 1.1, "PBE0-D3(BJ)": 1.3, "r²SCAN-D4": 1.36, "B2GP-PLYP-D3(BJ)": 1.11, "CCSD(T)": 1.05}, {"member": "HfF4(PH3) (L = PH3, phosphine)", "ωB97M-V": 0.15, "PBE0-D3(BJ)": 0.34, "r²SCAN-D4": 0.4, "B2GP-PLYP-D3(BJ)": 0.17, "CCSD(T)": 0.18}, {"member": "HfF4(PMe3) (L = PMe3, trimethylphosphine)", "note": "In ωB97M-V the anion lies above the neutral and a free electron, so it's at best metastable.", "ωB97M-V": -0.21, "PBE0-D3(BJ)": -0.12, "r²SCAN-D4": -0.06, "B2GP-PLYP-D3(BJ)": -0.19}, {"member": "HfF4(AsH3) (L = AsH3, arsine)", "ωB97M-V": 0.22, "PBE0-D3(BJ)": 0.42, "r²SCAN-D4": 0.5, "B2GP-PLYP-D3(BJ)": 0.27, "CCSD(T)": 0.28}, {"member": "HfF4(NH3) (L = NH3, ammine)", "note": "HfF4(NH3)⁻ has 1 stretched or broken Hf–N bond (4.11 Å). Without the long bond, its pieces are HfF4 (Hirshfeld charge -0.92) and NH3 (Hirshfeld charge -0.08). So this value isn't comparable with an intact ion's. In ωB97M-V the anion lies above the neutral and a free electron, so it's at best metastable.", "ωB97M-V": -0.39, "PBE0-D3(BJ)": -0.33, "r²SCAN-D4": -0.31, "B2GP-PLYP-D3(BJ)": -0.41, "CCSD(T)": -0.37}, {"member": "HfF4(NHMe2) (L = NHMe2, dimethylamine)", "note": "In ωB97M-V the anion lies above the neutral and a free electron, so it's at best metastable.", "ωB97M-V": -0.37, "PBE0-D3(BJ)": -0.26, "r²SCAN-D4": -0.24, "B2GP-PLYP-D3(BJ)": -0.33}, {"member": "HfF4(NMe3) (L = NMe3, trimethylamine)", "note": "In ωB97M-V the anion lies above the neutral and a free electron, so it's at best metastable.", "ωB97M-V": -0.44, "PBE0-D3(BJ)": -0.4, "r²SCAN-D4": -0.37, "B2GP-PLYP-D3(BJ)": -0.42}, {"member": "HfF4(py) (L = py, pyridine)", "ωB97M-V": 1.04, "PBE0-D3(BJ)": 1.1, "r²SCAN-D4": 1.14, "B2GP-PLYP-D3(BJ)": 0.94}, {"member": "HfF4(NCMe) (L = NCMe, acetonitrile)", "note": "HfF4(NCMe)⁻ has 1 new Hf–C contact at a bonding distance (2.43 Å). So this value isn't comparable with an intact ion's.", "ωB97M-V": 0.73, "PBE0-D3(BJ)": 0.81, "r²SCAN-D4": 0.87, "B2GP-PLYP-D3(BJ)": 0.69, "CCSD(T)": 0.72}, {"member": "HfF4(OH2) (L = OH2, aqua)", "note": "HfF4(OH2)⁻ has 1 stretched or broken Hf–O bond (3.93 Å). Without the long bond, its pieces are HfF4 (Hirshfeld charge -0.87) and OH2 (Hirshfeld charge -0.13). So this value isn't comparable with an intact ion's.", "ωB97M-V": 0.09, "PBE0-D3(BJ)": 0.18, "r²SCAN-D4": 0.17, "B2GP-PLYP-D3(BJ)": 0.11, "CCSD(T)": 0.13}, {"member": "HfF4(OMe2) (L = OMe2, dimethyl ether)", "note": "In ωB97M-V the anion lies above the neutral and a free electron, so it's at best metastable. The methods disagree on the form of HfF4(OMe2)⁻: another is lower in PBE0-D3(BJ), by up to 0.12 eV.", "ωB97M-V": -0.34, "PBE0-D3(BJ)": -0.3, "r²SCAN-D4": -0.29, "B2GP-PLYP-D3(BJ)": -0.36}, {"member": "HfF4(thf) (L = thf, tetrahydrofuran)", "note": "In ωB97M-V the anion lies above the neutral and a free electron, so it's at best metastable. The methods disagree on the form of HfF4(thf)⁻: another is lower in PBE0-D3(BJ), by up to 0.13 eV.", "ωB97M-V": -0.42, "PBE0-D3(BJ)": -0.4, "r²SCAN-D4": -0.38, "B2GP-PLYP-D3(BJ)": -0.42}, {"member": "HfF4(SMe2) (L = SMe2, dimethyl sulfide)", "note": "HfF4(SMe2)⁻ has 1 stretched or broken S–C bond (3.55 Å). Without the long bond, its pieces are CH3F4HfS (Hirshfeld charge -0.97) and CH3 (Hirshfeld charge -0.03). So this value isn't comparable with an intact ion's.", "ωB97M-V": 0.67, "PBE0-D3(BJ)": 0.63, "r²SCAN-D4": 0.82, "B2GP-PLYP-D3(BJ)": 0.72}], "agreement": {"margin": 0.05, "all methods": {"on_each_member's_sign": {"agree": 14, "disagree": 0}, "on_each_pair's_order": {"agree": 81, "disagree": 1, "too_close_to_tell": 9}}, "PBE0-D3(BJ) against ωB97M-V": {"on_each_member's_sign": {"agree": 14, "disagree": 0}, "on_each_pair's_order": {"agree": 83, "disagree": 0, "too_close_to_tell": 8}, "mean_difference": 0.0871, "mean_absolute_difference_as_percent_of_the_mean_size": 17.7, "mean_absolute_difference_in_changes_between_members_as_percent_of_their_mean_size": 11.1}, "r²SCAN-D4 against ωB97M-V": {"on_each_member's_sign": {"agree": 14, "disagree": 0}, "on_each_pair's_order": {"agree": 82, "disagree": 1, "too_close_to_tell": 8}, "mean_difference": 0.135, "mean_absolute_difference_as_percent_of_the_mean_size": 25.7, "mean_absolute_difference_in_changes_between_members_as_percent_of_their_mean_size": 12.4}, "B2GP-PLYP-D3(BJ) against ωB97M-V": {"on_each_member's_sign": {"agree": 14, "disagree": 0}, "on_each_pair's_order": {"agree": 82, "disagree": 0, "too_close_to_tell": 9}, "mean_difference": 0.00286, "mean_absolute_difference_as_percent_of_the_mean_size": 5.7, "mean_absolute_difference_in_changes_between_members_as_percent_of_their_mean_size": 6.2}, "CCSD(T) against ωB97M-V": {"on_each_member's_sign": {"agree": 7, "disagree": 0}, "on_each_pair's_order": {"agree": 20, "disagree": 0, "too_close_to_tell": 1}, "mean_difference": 0.0114, "mean_absolute_difference_as_percent_of_the_mean_size": 5.7, "mean_absolute_difference_in_changes_between_members_as_percent_of_their_mean_size": 6.5}}}, {"quantity": "the peak of the total cross section for ionisation by electrons, in Å²", "methods_and_checks": ["The binary-encounter-Bethe (BEB) model, on PySCF's Hartree–Fock orbitals with its threshold moved to DFT's ionisation energy, or on G₀W₀'s levels from ωB97X-D3(BJ). Both have core potentials beyond Ne. On 1 measured peak cross section of a transition metal's compound, BEB on Hartree–Fock's levels is off by 0.30 Å² (2.0%), but that is too few to judge."], "members": [{"member": "HfF4(C2H4) (L = C2H4, ethylene)", "BEB on Hartree–Fock's levels": 11.2, "BEB on G₀W₀'s levels": 13.2}, {"member": "HfF4(CO) (L = CO, carbonyl)", "BEB on Hartree–Fock's levels": 9.15, "BEB on G₀W₀'s levels": 10.9}, {"member": "HfF4(PH3) (L = PH3, phosphine)", "BEB on Hartree–Fock's levels": 10.7, "BEB on G₀W₀'s levels": 12.6}, {"member": "HfF4(PMe3) (L = PMe3, trimethylphosphine)", "BEB on Hartree–Fock's levels": 17.5, "BEB on G₀W₀'s levels": 20.6}, {"member": "HfF4(AsH3) (L = AsH3, arsine)", "BEB on Hartree–Fock's levels": 11.0, "BEB on G₀W₀'s levels": 12.8}, {"member": "HfF4(NH3) (L = NH3, ammine)", "BEB on Hartree–Fock's levels": 9.52, "BEB on G₀W₀'s levels": 11.4}, {"member": "HfF4(NHMe2) (L = NHMe2, dimethylamine)", "BEB on Hartree–Fock's levels": 13.8, "BEB on G₀W₀'s levels": 16.2}, {"member": "HfF4(NMe3) (L = NMe3, trimethylamine)", "BEB on Hartree–Fock's levels": 16.1, "BEB on G₀W₀'s levels": 18.7}, {"member": "HfF4(py) (L = py, pyridine)", "BEB on Hartree–Fock's levels": 17.2, "BEB on G₀W₀'s levels": 20.5}, {"member": "HfF4(NCMe) (L = NCMe, acetonitrile)", "BEB on Hartree–Fock's levels": 12.4, "BEB on G₀W₀'s levels": 14.4}, {"member": "HfF4(OH2) (L = OH2, aqua)", "BEB on Hartree–Fock's levels": 8.97, "BEB on G₀W₀'s levels": 10.8}, {"member": "HfF4(OMe2) (L = OMe2, dimethyl ether)", "BEB on Hartree–Fock's levels": 13.2, "BEB on G₀W₀'s levels": 15.6}, {"member": "HfF4(thf) (L = thf, tetrahydrofuran)", "BEB on Hartree–Fock's levels": 16.9, "BEB on G₀W₀'s levels": 19.9}, {"member": "HfF4(SMe2) (L = SMe2, dimethyl sulfide)", "BEB on Hartree–Fock's levels": 14.9, "BEB on G₀W₀'s levels": 17.5}], "agreement": {"BEB on G₀W₀'s levels against BEB on Hartree–Fock's levels": {"on_each_member's_sign": {"agree": 14, "disagree": 0}, "on_each_pair's_order": {"agree": 91, "disagree": 0}, "mean_difference": 2.33, "mean_absolute_difference_as_percent_of_the_mean_size": 17.8, "mean_absolute_difference_in_changes_between_members_as_percent_of_their_mean_size": 16.6}}}, {"quantity": "the mean static electronic polarisability, in Å³", "methods_and_checks": ["ωB97M-V without its VV10 term, in PySCF, with all electrons in x2c-TZVPPall and diffuse functions. The polarisability is the electronic part alone, from the dipole in small static fields. The check that follows covers only the members that are marked as within it. On 16 measured polarisabilities (of hydrides, halides, three metallocenes and OsO4), ωB97M-V is off by a mean of 0.31 Å³ (3.6%), which passes the limit of 6% that was set beforehand, as do its trends."], "members": [{"member": "HfF4(C2H4) (L = C2H4, ethylene)", "ωB97M-V": 8.99}, {"member": "HfF4(CO) (L = CO, carbonyl)", "ωB97M-V": 7.05}, {"member": "HfF4(PH3) (L = PH3, phosphine)", "ωB97M-V": 9.4}, {"member": "HfF4(PMe3) (L = PMe3, trimethylphosphine)", "ωB97M-V": 14.7}, {"member": "HfF4(AsH3) (L = AsH3, arsine)", "ωB97M-V": 10.1}, {"member": "HfF4(NH3) (L = NH3, ammine)", "ωB97M-V": 6.98}, {"member": "HfF4(NHMe2) (L = NHMe2, dimethylamine)", "ωB97M-V": 10.4}, {"member": "HfF4(NMe3) (L = NMe3, trimethylamine)", "ωB97M-V": 12.1}, {"member": "HfF4(py) (L = py, pyridine)", "ωB97M-V": 14.5}, {"member": "HfF4(NCMe) (L = NCMe, acetonitrile)", "ωB97M-V": 9.65}, {"member": "HfF4(OH2) (L = OH2, aqua)", "ωB97M-V": 6.4}, {"member": "HfF4(OMe2) (L = OMe2, dimethyl ether)", "ωB97M-V": 9.85}, {"member": "HfF4(thf) (L = thf, tetrahydrofuran)", "ωB97M-V": 12.6}, {"member": "HfF4(SMe2) (L = SMe2, dimethyl sulfide)", "ωB97M-V": 12.2}]}]}